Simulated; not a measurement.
{"formula": "Ba6Bi4O", "space_group": "P4/mnc", "property": "effective masses", "method": {"name": "r²SCAN+rVV10 without spin–orbit coupling or phonons, as the bare bands' conductivity masses, averaged over each edge's carriers at 300 K", "program": "The DFT code and BoltzTraP2 26.3.1", "known_error": "We have no test on magnets, whose masses depend strongly on the functional."}, "notes": ["A carrier's mass is the harmonic mean over directions.", "The distance to the next band is the least at one k-point, among the states within 0.1 eV of the edge.", "The masses are averaged over magnetic domains.", "The moments are held in their order, which a real crystal may have lost at 300 K. Another order, even of nearly the same energy, can halve or double a heavy mass.", "The remaining notes are on the crystal's structure and ground state.", "The ground state's band edges weren't searched for again with spin–orbit coupling, so its gap with that may be too wide. The ground state's two gaps alone don't show whether spin–orbit coupling has inverted the bands.", "Without spin–orbit coupling, the gap in r²SCAN+rVV10 of a compound of Pb, Bi or Po can be far wider than the real one, as it is in PbTe and Bi₂Te₃.", "With spin–orbit coupling a gap in r²SCAN+rVV10 is usually too narrow, unless the bands are inverted, so it needn't be nearer the real one than the gap without.", "r²SCAN+rVV10 can choose the wrong magnetic order, or give one to a crystal that really has none."], "caution": "Some of these results are doubtful; see the notes after them.", "structure": {"cell": {"a": 9.24, "c": 10.032}, "sites": [["Ba", "4e", 0, 0, 0.2407], ["Ba", "8h", 0.1363, 0.3126, 0], ["Bi", "8g", 0.1352, 0.6352, 0.25], ["O", "2a", 0, 0, 0]], "relaxed_in": "r²SCAN+rVV10", "starting_structure": "a calculated one from the Alexandria database"}, "values": {"electron_mass_mₑ": 0.55, "electron_masses_by_direction_mₑ": {"in the ab plane": 0.61, "along c": 0.47}, "electron_density_of_states_mass_mₑ": 0.79, "effective_density_of_conduction_states_at_300_K_per_cm3": 1.8e+19, "distance_to_the_next_conduction_band_of_its_spin_eV": 0.13, "hole_mass_mₑ": 1.5, "hole_masses_by_direction_mₑ": {"in the ab plane": 1.1, "along c": 6.0}, "hole_density_of_states_mass_mₑ": 3.2, "effective_density_of_valence_states_at_300_K_per_cm3": 1.4e+20, "distance_to_the_next_valence_band_of_its_spin_eV": 0.0}, "ground_state": {"method": "r²SCAN+rVV10", "program": "dft", "energy_above_hull_meV_per_atom": 102, "magnetic_order": "antiferromagnetic"}, "notes_on_the_results": {"notes": ["Spin–orbit coupling, which is left out, takes much of r²SCAN+rVV10's gap, so the real masses may be far from these, and even several times lighter.", "The magnetic cell is twice as large as the crystal's primitive cell. That folds the bands, so the next band can be the same one, brought from another wavevector."]}, "run_times": {"this_property": ["r²SCAN+rVV10 single point with band energies, 7 runs (44 atoms, 4×4×4 k-mesh, spin-polarised): from 85 s (bands at 1 k-point) to 20 min (bands at 320 k-points) on 16 vCPUs (AMD EPYC), summing to 69 min.", "BoltzTraP2, band interpolation and Boltzmann transport (44 atoms, 24 bands, 604 irreducible k-points): 14 s on 4 vCPUs (AMD EPYC).", "Together these used 18 vCPU-hours."]}}